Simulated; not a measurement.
{"formula": "Sc4SeS5", "space_group": "C2/m", "property": "dielectric response", "method": {"name": "r²SCAN perturbation theory, at 0 K", "program": "dft", "known_error": "In our tests against measurements, in r²SCAN, electronic permittivities over 5, in transition metals' compounds, were typically 16% too high (12 crystals), and static ones under 20 in those compounds were 13% off (10, mostly measured at room temperature)."}, "notes": ["In our tests on crystals that have gaps under 1.5 eV and no Pb or Bi, the electronic permittivity was up to 40% off.", "The indices and the reflectance, at normal incidence, hold well below the gap and above the vibrations, and the polarisability is by Clausius and Mossotti's relation. A single permittivity is a mean over directions, and the single index and the reflectance follow from the mean electronic permittivity. The principal indices are listed lowest first, and the birefringence is their spread.", "Tensors have x along a and y in the plane of a and b, and a Born tensor is that of the atom at its site's listed position, with a row for each direction of the field. An element's sites are numbered in the structure's order.", "The listed frequencies are harmonic, at Γ and transverse, with each degenerate set given once. Stability away from Γ wasn't calculated."], "caution": "Some of these results are doubtful; see the notes after them.", "structure": {"cell": {"a": 16.132, "b": 3.732, "c": 7.65, "beta": 105.49}, "sites": [["Sc", "4i", 0.1809, 0, 0.1175], ["Sc", "4i", 0.495, 0, 0.7297], ["Se", "2a", 0, 0, 0], ["S", "2c", 0, 0, 0.5], ["S", "4i", 0.3386, 0, 0.1343], ["S", "4i", 0.3379, 0, 0.674]], "relaxed_in": "r²SCAN", "starting_structure": "a calculated one from the Alexandria database"}, "values": {"static_permittivity": 19.0, "electronic_permittivity": 7.32, "ionic_permittivity": 11.7, "refractive_index": 2.71, "principal_refractive_indices": [2.524, 2.778, 2.808], "birefringence": 0.285, "reflectance_below_the_gap": 0.212, "electronic_polarisability_Å3_per_formula_unit": 35.9, "static_permittivity_tensor": [[19.7, 0, -2.9], [0, 21.6, 0], [-2.9, 0, 15.6]], "electronic_permittivity_tensor": [[7.7, 0, -0.5], [0, 7.71, 0], [-0.5, 0, 6.55]], "born_charges_e": [{"site": "Sc1", "mean": 3.68, "tensor": [[4.54, 0, -0.85], [0, 4.31, 0], [-0.24, 0, 2.18]]}, {"site": "Sc2", "mean": 4.2, "tensor": [[4.25, 0, -0.05], [0, 4.12, 0], [-0.62, 0, 4.23]]}, {"site": "Se", "mean": -2.61, "tensor": [[-2.26, 0, 0.25], [0, -2.84, 0], [0.32, 0, -2.74]]}, {"site": "S1", "mean": -3.06, "tensor": [[-0.99, 0, 1.02], [0, -4.06, 0], [1.13, 0, -4.12]]}, {"site": "S2", "mean": -2.66, "tensor": [[-4.21, 0, -0.2], [0, -2.2, 0], [-0.35, 0, -1.55]]}, {"site": "S3", "mean": -2.38, "tensor": [[-2.94, 0, 0.46], [0, -2.78, 0], [0.47, 0, -1.43]]}], "infrared_active_frequencies_cm-1": [94, 98, 121, 155, 158, 172, 190, 198, 243, 257, 258, 277, 291, 322, 336], "permittivity_that_each_adds": [0.19, 0.38, 0.07, 0.88, 0.97, 0.54, 0.62, 0.95, 2.43, 0.44, 1.51, 0.53, 1.89, 0.17, 0.09], "other_optical_frequencies_cm-1": [100, 108, 126, 151, 193, 213, 246, 251, 294, 301, 343, 356], "highest_polar_longitudinal_frequency_cm-1": 426}, "ground_state": {"method": "r²SCAN", "program": "dft", "energy_above_hull_meV_per_atom": 95, "magnetic_order": "none"}, "notes_on_the_results": {"notes": ["The k-mesh may be coarse for the vibrations. It wasn't refined further, since a small error in their forces would change the static permittivity by under 4%.", "The least direct gap is only 0.44 eV in r²SCAN, whose gaps are usually too narrow, so the electronic permittivity and the figures that grow with it may be too large. In our tests r²SCAN's ε∞ was 7% above measurement in GaAs, but 29% in Cu₂O, whose band edge has d states.", "Of the 11.7 that the ions add to the mean permittivity, 2.43 comes from the vibration at 243 cm⁻¹ (kinetic energy 60% S and 40% Sc), 1.89 from that at 291 cm⁻¹ (71% S and 28% Sc) and 1.51 from that at 258 cm⁻¹ (56% S and 40% Sc). The lowest vibration that adds 0.1 or more is at 94 cm⁻¹ (56% Sc, 31% S and 14% Se), and adds 0.19. The polar vibrations' mean frequency, weighted by what each adds and taken over inverse squares, is 196 cm⁻¹.", "The lowest optical vibration's kinetic energy is 56% Sc, 31% S and 14% Se, and the highest one's 71% Sc and 29% S.", "The structure's symmetry forbids piezoelectricity.", "The remaining notes are on the crystal's structure and ground state.", "In r²SCAN, a gap as narrow as this crystal's is often half the real one, or less."]}, "run_times": {"this_property": ["r²SCAN DFPT Γ-point phonons, permittivity and Born charges with their ground state (10 atoms, 200 k-points, further k-points of its own for the field's response): 2.8 min on 16 vCPUs (Intel Xeon)."]}}